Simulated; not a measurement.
{"formula": "NdSeF", "space_group": "P4/nmm", "property": "surface energy and band edges", "of": {"face": "(0 0 1)", "termination": "Se, with Nd at 0.97 Å beneath it as cut"}, "method": {"name": "r²SCAN on a slab, with HSE06 for the band edges that are marked so", "program": "our DFT code", "known_error": "In our tests on ten faces, ionisation energies were on average 0.4 eV off in HSE06 and 0.8 in r²SCAN, and up to 1.1 and 1.7 too low (MgO), and seven faces' affinities 0.3 and 0.4 eV off on average, and up to 0.9 and 1.2; the surface energy is untested."}, "notes": ["The cut breaks 12.2 Nd–Se (3.08 Å) bonds per nm², for the two new faces together.", "The band edges leave out the 4f levels of Nd, which may really lie in the gap and set the ionisation energy or the affinity.", "The slab is bare and stoichiometric. A learned potential (PET-OMat) chose its cut and starting positions, from which r²SCAN relaxed it, with its middle held. A reconstruction may have been missed.", "The remaining notes are on the crystal's structure and ground state.", "Nd is calculated as trivalent, with its 4f electrons held in the core, so their moment and levels are left out. Its PAW file is pslibrary's, regenerated with an added f projector that was set by agreement with VASP.", "The gap in r²SCAN is typically 20 to 30% too narrow, by our tests."], "caution": "The crystal's structure or ground state is in some doubt; see the notes after the results.", "values": {"surface_energy_J_per_m2": 0.44, "ionisation_energy_eV": 6.37, "electron_affinity_eV": 5.01, "ionisation_energy_hse06_eV": 6.63, "electron_affinity_hse06_eV": 4.89, "gap_at_face_eV": 1.37, "tensile_surface_stress_averaged_over_directions_N_per_m": 2.6, "outer_atoms_move_out_from_slab_middle_A": {"Se": 0.09}}, "structure": {"origin_choice": 2, "cell": {"a": 4.042, "c": 7.156}, "sites": [["Nd", "2c", 0.25, 0.25, 0.2168], ["Se", "2c", 0.25, 0.25, 0.6474], ["F", "2a", 0.75, 0.25, 0]], "relaxed_in": "r²SCAN", "starting_structure": "a calculated one from the Materials Project", "slab": {"atoms": 18, "thickness_A": 21.5, "surface_cell": {"a": 4.04, "b": 4.04, "gamma": 90.0}}}, "ground_state": {"method": "r²SCAN", "program": "our DFT code", "energy_above_hull_meV_per_atom": 0, "magnetic_order_without_4f_moments": "none"}, "notes_on_the_results": {"notes": ["The remaining notes are on the crystal's structure and ground state.", "Only estimates put some other structures of this formula higher, so one may still be lower. They rest partly on a stored DFT result in VASP's r²SCAN+rVV10, shifted by a fit to the scale of our DFT code's r²SCAN, and partly on a structure that a learned potential relaxed, and DFT didn't."]}, "run_times": {"this_property": ["The learned potential PET-OMat, first guess at the structure, which DFT may not use (6 atoms): 6 s on 4 vCPUs (AMD EPYC).", "The learned potential PET-OMat, screening and relaxations of candidate slabs, 3 runs (at most 128 atoms): from 40 s (1 face) to 2.0 min (12 faces) on 16 vCPUs (AMD EPYC), summing to 3.4 min.", "Our DFT code, r²SCAN relaxation in a fixed cell, 2 runs (16 k-points, cell with vacuum): 15 s (12 atoms, 4 steps) and 17 s (18 atoms, 2 steps) on 4 vCPUs (AMD EPYC).", "Our DFT code, r²SCAN relaxation in a fixed cell, 6 runs (cell with vacuum): from 13 s (24 atoms, 8 k-points, 5 steps) to 27 s (42 atoms, 9 k-points, 5 steps) on 16 vCPUs (AMD EPYC), summing to 2.1 min.", "Our DFT code, r²SCAN single point, 11 runs: from 5 s (6 atoms, 100 k-points) to 29 s (24 atoms, 15 k-points, cell with vacuum) on 4 vCPUs (AMD EPYC), summing to 2.9 min.", "Our DFT code, r²SCAN single point, 4 runs (cell with vacuum): from 16 s (30 atoms, 16 k-points) to 28 s (42 atoms, 16 k-points) on 16 vCPUs (AMD EPYC), summing to 78 s.", "Our DFT code, r²SCAN single point with band energies, 4 runs (cell with vacuum): from 11 s (18 atoms, 25 k-points, bands at 23 k-points) to 42 s (42 atoms, 16 k-points, bands at 26 k-points) on 16 vCPUs (AMD EPYC), summing to 2.0 min.", "Our DFT code, r²SCAN single point with band energies, 2 runs (6 atoms, bands at 1 k-point): 6 s (75 k-points) and 7 s (128 k-points) on 4 vCPUs (AMD EPYC).", "Our DFT code, HSE06 single point, 5 runs: from 22 s (6 atoms, 128 k-points) to 7.9 min (30 atoms, 9 k-points, cell with vacuum) on 16 vCPUs (AMD EPYC), summing to 16 min.", "Together these used 6.8 vCPU-hours.", "These runs were for 4 cuts of its faces together."]}}